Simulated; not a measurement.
{"formula": "Nb8Ge", "space_group": "Fmmm", "property": "Bader charges", "method": {"name": "r²SCAN, with Bader's analysis of the density", "program": "our DFT code", "known_error": "In our tests on over 100 crystals, our DFT code's and VASP's mean charges of an element differed by 0.01 e in the median, and by about 0.3 e at most, in perchlorates, where our DFT code's match a calculation with all the electrons."}, "notes": ["Sites are numbered by element in the order of the structure's list, and are given only where an element's atoms differ by 0.05 e or more.", "A Bader charge is not an oxidation state: in a salt it's usually smaller, and in an alloy it also counts how the atoms share the space.", "Our own script averages the atoms' charges, and gives any maximum of the density on a bond between two like atoms of a non-metal or metalloid to those atoms.", "Electrons between the atoms, as in an electride, count as an atom's unless the density has a maximum there."], "values": {"mean_charges_e": {"Nb": 0.13, "Ge": -1.05}, "charges_of_unlike_sites_e": {"Nb1": 0.15, "Nb2": 0.01, "Nb3": 0.18}, "mean_basin_volumes_Å3": {"Nb": 17.5, "Ge": 19.4}}, "structure": {"cell": {"a": 4.63, "b": 9.849, "c": 13.966}, "sites": [["Nb", "8h", 0, 0.3302, 0], ["Nb", "8i", 0, 0, 0.3376], ["Nb", "16m", 0, 0.1649, 0.1651], ["Ge", "4a", 0, 0, 0]], "relaxed_in": "r²SCAN", "starting_structure": "a calculated one from the Alexandria database"}, "ground_state": {"method": "r²SCAN", "program": "our DFT code", "energy_above_hull_meV_per_atom": 95, "magnetic_order": "none"}, "run_times": {"this_property": ["Our DFT code, r²SCAN single point with Bader charges (9 atoms, 648 k-points): 37 s on 4 vCPUs (AMD EPYC)."]}}